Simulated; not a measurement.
{"formula": "Mg3Ir3Cu2B", "space_group": "P-62m", "property": "electric field gradients and quadrupole couplings", "method": {"name": "r²SCAN", "program": "our DFT code", "known_error": "These runs use's own PAW data, which differ from the ground state's."}, "notes": ["The gradients are for atoms at rest. Vzz is the tensor's principal value of largest size. A coupling is the size of eQVzz/h, for the isotope's tabulated quadrupole moment Q (Stone, IAEA, INDC(NDS)-0833, 2021).", "Spin–orbit coupling is left out, which can move the gradients at and beside Ir. In our tests it moved some heavy elements' by next to nothing, and Bi's in Bi₂Se₃ by over half."], "caution": "Some of these results are doubtful; see the notes after them.", "values": {"sites": {"Mg": {"Vzz_1e21_V_per_m2": -0.23, "asymmetry": 0.3, "isotope": "25Mg", "quadrupole_coupling_size_MHz": 1.12, "highest_NQR_line_MHz": 0.332}, "Ir": {"Vzz_1e21_V_per_m2": 10.3, "asymmetry": 0.68, "Vzz_axis": "at right angles to c", "isotope": "191Ir", "quadrupole_coupling_size_MHz": 204, "highest_NQR_line_MHz": 109}, "Cu": {"Vzz_1e21_V_per_m2": 4.49, "asymmetry": 0.0, "isotope": "63Cu", "quadrupole_coupling_size_MHz": 23.9, "highest_NQR_line_MHz": 11.9}, "B": {"Vzz_1e21_V_per_m2": -0.1, "asymmetry": 0.0, "isotope": "11B", "quadrupole_coupling_size_MHz": 0.1, "highest_NQR_line_MHz": 0.05}}}, "structure": {"cell": {"a": 6.831, "c": 2.954}, "sites": [["Mg", "3f", 0.3912, 0, 0], ["Ir", "3g", 0.7568, 0, 0.5], ["Cu", "2d", "1/3", "2/3", 0.5], ["B", "1a", 0, 0, 0]], "relaxed_in": "r²SCAN", "starting_structure": "a calculated one from the Alexandria database"}, "ground_state": {"method": "r²SCAN", "program": "our DFT code", "energy_above_hull_meV_per_atom": 54, "magnetic_order": "none"}, "repeats": [{"of": "a calculation of field gradients", "report": ["Electric field gradients at Ir, by VASP in r²SCAN, for the crystal at rest. Vzz is the tensor's principal value of largest size, in 10²¹ V/m², and η its asymmetry. C_Q is the size of eQVzz/h, for ¹⁹¹Ir, which has spin 3/2 and Q = +816 mb. Every atom is held where it was in our DFT code's calculation of the field gradients.", "Ir: Vzz = +17.2 at right angles to c and η = 0.32, so ¹⁹¹Ir has C_Q = 339 MHz and its NQR line at 172 MHz.", "Vzz at other sites: Mg −0.24, Cu +4.47, B −0.13.", "Spin–orbit coupling is left out, which can move the gradients at and beside Ir.", "The number of sites follows from the structure, which the repeat holds, so it isn't checked.", "In our repeats of about 150 crystals, VASP's gradients of over 10²¹ V/m² at Os to Hg differed in size from those of our DFT code by a median 19%, and were the larger four times in five."]}], "notes_on_the_results": {"notes": ["By Löwdin's projections in our DFT code, Ir's d orbitals hold 8.32 electrons, and dxy + dx²−y² − (dxz + dyz)/2 − dz² is −0.26, with z along the axis of Vzz. These counts move charge from anions to cations, so they compare only between sites with like neighbours, and to about 0.03 electron. A positive imbalance makes Vzz more positive, but uneven p orbitals, which aren't counted, often outweigh it.", "The gradient at Ir is less sure than the known error says.", "At Mg, Cu and B, a coarser mesh of k-points may change the gradient by up to a quarter, or by 0.04 × 10²¹ V/m² where it is small."]}, "run_times": {"this_property": ["Our DFT code, r²SCAN single point with electric field gradients (9 atoms, 4,032 k-points): 2.1 min on 4 vCPUs (Intel Xeon).", "Our DFT code, r²SCAN single point with electric field gradients on a coarser k-mesh as a check (9 atoms, 2,100 k-points): 60 s on 4 vCPUs (Intel Xeon).", "Our DFT code, r²SCAN single point (9 atoms, 1,088 k-points): 39 s on 4 vCPUs (AMD EPYC).", "Together these used 15 vCPU-minutes."]}}